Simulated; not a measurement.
{"formula": "ScZr2Ru5Si2", "space_group": "P4/mbm", "property": "relaxed structure and formation energy", "method": {"name": "r²SCAN", "program": "dft", "known_error": "On alloys and other crystals with few anions or none in our tests, it missed measured formation enthalpies by 0.05 eV per atom and volumes by 1.5% on average. Its competing phases and elements may have used any of our builds. Put on one zero, their energies agreed within 0.13 meV per atom in nine of ten, but about one magnetic run in fifty ended in another state."}, "notes": ["A learned potential took the relaxation's first steps, and DFT finished it. No distortion of lower symmetry was looked for, except any that an order of spins or orbitals brings, so the crystal may be unstable against one.", "The hull is built from a list of measured and predicted phases of these elements, in the same method. Most of those were relaxed by a learned potential and then loosely by DFT, which in a few left the potential's cell as it was.", "In our tests the cohesive energies of 22 transition metals missed by 0.4 eV per atom on average, and a compound carries its elements' errors in proportion.", "The states at the Fermi level are averaged over about 0.1 eV.", "A label such as Ru1 counts that element's sites, in the structure's order.", "Our list of phases has no other structure of this formula, so none was compared."], "structure": {"cell": {"a": 9.793, "c": 3.248}, "sites": [["Sc", "2a", 0, 0, 0], ["Zr", "4g", 0.174, 0.674, 0], ["Ru", "2c", 0, 0.5, 0.5], ["Ru", "8j", 0.069, 0.2128, 0.5], ["Si", "4g", 0.3733, 0.8733, 0]], "relaxed_in": "r²SCAN", "before_relaxation": {"source": "a calculated one from the Alexandria database", "space_group": "P4/mbm", "cell": {"a": 9.828, "c": 3.282}, "sites": [["Sc", "2a", 0, 0, 0], ["Zr", "4g", 0.1739, 0.6739, 0], ["Ru", "2c", 0, 0.5, 0.5], ["Ru", "8j", 0.0686, 0.2123, 0.5], ["Si", "4g", 0.3736, 0.8736, 0]]}}, "values": {"formation_energy_eV_per_atom": -0.772, "energy_above_hull_meV_per_atom": 11, "cohesive_energy_eV_per_atom": 6.4, "band_gap_eV": 0.0, "states_at_fermi_level_per_eV_per_atom": 0.32, "unenhanced_sommerfeld_coefficient_mJ_per_K2_per_mol_of_atoms": 0.76, "density_g_per_cm3": 8.41, "volume_Å3_per_atom": 15.57, "magnetic_order": "none", "dimensions_of_bonding": 3, "is_polar": false, "nearest_neighbours_Å": {"Ru–Si": 2.33, "Sc–Ru": 2.73, "Zr–Si": 2.76}, "neighbours": {"Sc": "8 Ru at 2.73 Å, 2 Sc at 3.25 Å and 4 Zr at 3.62 Å", "Zr": "3 Si (1 at 2.76 and 2 at 2.98 Å), 10 Ru (2 at 2.91, 4 at 3.02 and 4 at 3.09 Å), 2 Zr at 3.25 Å and 2 Sc at 3.62 Å", "Ru1": "4 Si at 2.39 Å, 4 Ru at 2.89 Å and 4 Zr at 2.91 Å", "Ru2": "2 Si at 2.33 Å (88° apart), 2 Sc at 2.73 Å, 4 Ru (1 at 2.89, 1 at 3.02 and 2 at 3.10 Å) and 4 Zr (2 at 3.02 and 2 at 3.09 Å)", "Si": "6 Ru (4 at 2.33 and 2 at 2.39 Å) and 3 Zr (1 at 2.76 and 2 at 2.98 Å)"}, "shortest_distances_of_other_pairs_Å": {"Si–Si": 3.25, "Sc–Si": 3.86}, "lowest_mixture_of_other_formulas": [{"formula": "Zr3Ru5Si2", "space_group": "P4/mbm", "share_of_atoms": 0.471, "formation_energy_eV_per_atom": -0.8, "structure_is_from": "Alexandria"}, {"formula": "Sc2Ru5Si3", "space_group": "P4/mbm", "share_of_atoms": 0.353, "formation_energy_eV_per_atom": -0.788, "structure_is_by_analogy": true}, {"formula": "ScZr2Ru3", "space_group": "P-3m1", "share_of_atoms": 0.176, "formation_energy_eV_per_atom": -0.73, "structure_is_from": "Alexandria"}], "energy_above_that_mixture_meV_per_atom": 11}, "notes_on_the_results": {"notes": ["The formation energy is relative to hcp Sc (ferromagnetic in r²SCAN, unlike the real metal; the moments lower that metal by about 40 meV per Sc atom), ω-Zr (lower in r²SCAN than its usual form), hcp Ru and diamond Si.", "No lower state came from starting with parallel or opposed spins."]}, "run_times": {"relaxation_and_ground_state": ["The learned potential PET-MAD, first guess at the structure, which DFT may not use (20 atoms): 9 s on 4 vCPUs (Intel Xeon).", "r²SCAN single point, 6 runs (20 atoms): from 21 s (112 k-points, light settings) to 53 s (108 k-points, spin-polarised, light settings) on 4 vCPUs (Intel Xeon), summing to 3.7 min.", "r²SCAN single point, 5 runs: from 9 s (20 atoms, 288 k-points) to 44 s (40 atoms, 54 k-points, spin-polarised, light settings) on 16 vCPUs, summing to 2.4 min.", "r²SCAN relaxation (20 atoms, 126 k-points, 6 steps): 17 s on 16 vCPUs (Intel Xeon).", "r²SCAN single point with band energies (20 atoms, 144 k-points, bands at 84 k-points): 40 s on 16 vCPUs (Intel Xeon).", "Together these used 69 vCPU-minutes."]}}